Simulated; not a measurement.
{"formula": "Cs2RbCoF6", "space_group": "Immm", "property": "orbital make-up of the electronic states", "method": {"name": "r²SCAN+U (U = 2.3 eV on Co), with Löwdin's projections of the states", "program": "our DFT code", "known_error": "In our tests on eleven compounds of Cr to Ni, VASP's U, which acts on other orbitals than our DFT code's, gave the d states 1 to 9 points more of the valence edge, in one made the lowest empty state another band's, and moved the d states' centre up by up to 0.4 eV and the anion's p down by up to 0.6 in the five where those were compared, while another choice of orbitals often changes a share by 10 to 60% of itself."}, "notes": ["Our DFT code projects the states on free atoms' orbitals, made orthogonal by Löwdin's method, and our own script averages over energy, so counts and shares are approximate.", "A shell's centre is the mean energy of the middle 80% of its filled states, over all its element's atoms, and its marks are the means around their 10% and 90% points. Its count includes its share of the bonds, so a formally empty shell has one too.", "What a shell has below the lowest energy that is counted, as in the 2s bands of N, O and F, is left out, so its count can be short.", "Energies are from the valence-band top, and states are counted down to −12 eV, or −17 for Cs 5p and Rb 4p. A shell may have gaps between its marks, so its centre is a mean and needn't be a level. Weight in a distant band can pull a mark far out, and the centre too.", "The U lowers the filled states of the shell that it acts on and raises the empty ones, so these figures depend on its size.", "The shares of the highest filled and the lowest empty state are means over any states that are degenerate with them. Those within 0.3 eV can differ, since a flatter band nearby can outweigh that state.", "The rest of the states lies in shells that aren't named, such as most elements' outer s, or in no orbital, as between the atoms. Most metals' empty p shells aren't projected on, so their neighbours' counts and shares take in part of that weight.", "The empty d shell of Cs isn't projected on, so the other atoms' shares take in part of that weight.", "These states are calculated without spin–orbit coupling, which would split Cs 5p and Rb 4p.", "The remaining notes are on the crystal's structure and ground state.", "In our tests on five chlorides and bromides, the gap in r²SCAN with a U was up to 1.5 eV too narrow. We have tested no fluoride, whose gap may be several eV too narrow.", "r²SCAN+U can choose the wrong magnetic order, or give one to a crystal that really has none.", "With a U, an order of the d orbitals can distort a crystal far more than it really does."], "caution": "The crystal's structure or ground state is in some doubt; see the notes after the results.", "structure": {"cell": {"a": 6.453, "b": 6.498, "c": 9.23}, "sites": [["Cs", "4i", 0, 0, 0.2504], ["Rb", "2b", 0, 0.5, 0.5], ["Co", "2d", 0.5, 0, 0.5], ["F", "4j", 0.5, 0, 0.2888], ["F", "8n", 0.2064, 0.2888, 0]], "relaxed_in": "r²SCAN+U (U = 2.3 eV on Co)", "starting_structure": "a calculated one from the Open Quantum Materials Database"}, "values": {"filled_shells": {"Cs 5p": {"electrons_per_atom": 6.0, "centre_eV": -5.45, "lower_mark_eV": -5.7, "upper_mark_eV": -4.9}, "Rb 4p": {"electrons_per_atom": 6.0, "centre_eV": -7.72, "lower_mark_eV": -7.8, "upper_mark_eV": -6.6}, "Co 3d": {"electrons_per_atom": 6.6, "centre_eV": -4.15, "lower_mark_eV": -6.1, "upper_mark_eV": -0.2}, "F 2p": {"electrons_per_atom": 5.8, "centre_eV": -1.77, "lower_mark_eV": -3.6, "upper_mark_eV": -0.8}}, "shares_within_0.3_eV_of_the_valence_band_top_percent": {"F 2p": 62, "Co 3d": 35, "the rest": 3}, "shares_within_0.3_eV_of_the_conduction_band_bottom_percent": {"Co 3d": 87, "F 2p": 12, "the rest": 1}, "shares_of_the_highest_filled_state_percent": {"Co 3d": 58, "F 2p": 40, "the rest": 2}, "shares_of_the_lowest_empty_state_percent": {"Co 3d": 85, "F 2p": 14, "the rest": 2}}, "ground_state": {"method": "r²SCAN+U", "program": "our DFT code", "energy_above_hull_meV_per_atom": 0, "magnetic_order": "antiferromagnetic"}, "notes_on_the_results": {"notes": ["The highest energy at which Cs 5p holds most of the states is −5.18 eV, and the next band begins 0.95 eV above that. The highest energy at which Rb 4p holds most of the states is −7.63 eV, and the next band begins 1.40 eV above that.", "The remaining notes are on the crystal's structure and ground state.", "The crystal's structure is within 0.1 Å of space group Fm-3m.", "The crystal's relaxation began in space group Fm-3m with 10 atoms in the primitive cell, and didn't keep that symmetry.", "The electrons with a U may settle in several states, and this is the lowest that a search found in this cell."]}, "run_times": {"this_property": ["Our DFT code, r²SCAN+U single point with density of states (20 atoms, 5×5×5 k-mesh, 11×11×11 k-mesh for the density of states, spin-polarised): 3.9 min on 16 vCPUs (Intel Xeon)."]}}